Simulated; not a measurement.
{"formula": "CH4N3Rb", "space_group": "Pnma", "property": "refractive index and optical absorption", "method": {"name": "r²SCAN+rVV10 by independent particles, moved to HSE06's gap, without excitons, local fields, phonons or spin–orbit coupling", "program": "dft", "known_error": "In our tests on 54 crystals with direct gaps over 1.2 eV, it missed the refractive index measured below the gap by 3% on average, while Abbe numbers were about a quarter too high, and absorption near the edge was often only half the measured."}, "notes": ["Local fields, which are strong in a molecule or a molecular ion, would lower the index most along its bonds, and can halve the birefringence.", "The remaining notes are on the crystal's structure and ground state.", "The gap in r²SCAN+rVV10 is typically 20 to 30% too narrow, by our tests."], "values": {"refractive_index_at_long_wavelengths": 1.72, "electronic_permittivity": 2.95, "refractive_index_at_589_nm": 1.74, "refractive_index_at_589_nm_by_polarisation": {"along a": 1.68, "along b": 1.84, "along c": 1.71}, "birefringence_at_long_wavelengths": 0.146, "birefringence_at_589_nm": 0.163, "abbe_number": 41, "onset_of_direct_absorption_at_1_per_μm_eV": 5.58, "onset_above_band_gap_eV": 0.16, "onset_of_direct_absorption_at_10_per_μm_eV": 6.06, "direct_absorption_at_589_nm_per_μm": 0, "efficiency_of_an_ideal_solar_cell_0.5_μm_thick_by_direct_absorption_percent": 0.0}, "structure": {"cell": {"a": 6.871, "b": 6.976, "c": 7.408}, "sites": [["Rb", "4c", 0.0261, 0.25, 0.074], ["C", "4c", 0.1424, 0.25, 0.6275], ["N", "4c", 0.0198, 0.25, 0.48], ["N", "8d", 0.1969, 0.0765, 0.6861], ["H", "8d", 0.0476, 0.6262, 0.56], ["H", "8d", 0.2031, 0.593, 0.2866]], "relaxed_in": "r²SCAN+rVV10", "starting_structure": "a measured one from the Crystallography Open Database"}, "ground_state": {"method": "r²SCAN+rVV10", "program": "dft", "energy_above_hull_meV_per_atom": 0, "magnetic_order": "none"}, "notes_on_the_results": {"notes": ["Every transition is moved up by 0.85 eV, which makes the least direct gap 5.41 eV, as in HSE06. That is also its band gap.", "The transition across r²SCAN+rVV10's least direct gap, at Γ, is forbidden or nearly so: its Kane energy 2|p|²/m is under 0.01 eV. The first transition at that point whose mean Kane energy is 1 eV or more lies 0.65 eV higher.", "Some polarisation reaches 1 per μm at 5.51 eV, and at 6.10 eV all of them do, a spread of 0.59 eV. By axis, it is first reached at 5.98 eV along a, 5.51 eV along b and 6.10 eV along c.", "Up to 12 eV, the mean ε₂, smoothed, has peaks of 3.3 at 7.1 eV, 2.2 at 8.6 eV, 2.4 at 9.3 eV and 1.9 at 10.5 eV.", "The onsets share the error of HSE06's gap. In our tests on crystals other than halides to which it gave 4 to 6 eV, HSE06 missed 14 measured band gaps by 0.4 eV on average, nearly always too narrow, and 28 edges of absorption by as much, either way."]}, "run_times": {"this_property": ["HSE06 single point with band energies (36 atoms, 3×3×3 k-mesh, bands at 6 k-points): 24 s on 16 vCPUs (AMD EPYC).", "r²SCAN+rVV10 single point with independent-particle optics, 2 runs (36 atoms, 54 k-points): 11 s (1 k-point for the optics, 59 empty bands) and 1.8 min (87 empty bands) on 16 vCPUs (AMD EPYC).", "Together these used 37 vCPU-minutes."]}}